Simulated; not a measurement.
{"series": "Guests put into the same voids of amorphous TiB₂, in which only the guest changes", "guest": "Ti", "host": "amorphous TiB₂", "what": "One extra Ti atom, put in turn into each cell's roomiest void and the roomiest that lies 4.5 Å or more from that, and the lowest way that was found out of the place in which it comes to rest. That can be the site of a host atom, which it has pushed away. These are single hops, often uphill or with neighbours moving too, and not a path across the film.", "method": "Plane-wave PAW DFT in our DFT code, in neutral cells at the host's own lattice, with a Gaussian smearing of 0.1 eV and no vibrational terms. r²SCAN relaxed the atoms to about 0.025 eV/Å, and ran climbing-image elastic bands to 0.06, at the one k-point (¼, ¼, ¼) and without the program's default test that a top has only one unstable direction. Its energies are single points with a search for lower electronic states, on a shifted 2×2×2 mesh, with a smooth cutoff centred on 510 eV, and are extrapolated to no smearing. PBEsol and RPBE have the same structures, scaled to the host's volume in that functional, with no relaxation or search of their own, so a very low barrier can come out negative. They start from r²SCAN's state, or for a foreign guest from V to Ni afresh, with a moment on it.", "search": "The learned potential PET-MAD-S 1.6 let the guest fall, up to six times, to any lower state that it found within 2 Å or behind a barrier under 0.3 eV. It then pulled it in up to 16 directions until it rested in a well 2 Å or more away, and relaxed up to six of those paths. r²SCAN ran up to four of the lowest. From r²SCAN's start, another learned potential then made bands to up to 32 points around the guest, and r²SCAN ran up to three of the lowest. Where r²SCAN met a lower start, both searches proposed again from there, for up to six rounds in all. r²SCAN's lowest band from the last start that moves the guest 1.8 Å or more is given, with any that ends in a well preferred. In 1 of the voids a like guest's result pointed to a much lower path or site, so its path, or its whole structure with this guest in its place, was tried too, with more rounds from any lower start. ", "definitions": "The solution energy is the cell's with the guest, less the host's and that of an atom of the guest's element. Where the host relaxed to a lower state once the guest was taken out, that state is the reference (host_settled_by_eV). The barrier is the path's top over its start, and the top over the element is the sum of those two. Any settling of the glass along the path counts in its top and end. An element's reference is its crystal, relaxed in each functional: hexagonal close-packed Ti. A rate is (kT/h) exp(−barrier/kT), with that prefactor assumed, for a guest that is already at the start. It ignores the hop back, and so is no rate of diffusion. Neighbours lie within 0.45 Å of the sum of the two covalent radii. Charges and volumes are Bader's, and are null where the program warned of unstable basins at or beside the guest, and for Be, whose charges proved erratic. Moments are Hirshfeld's, and in a host that is otherwise no magnet a small one on the cell alone may be an artefact. atoms_near lists those within 3.6 Å of the guest, by their x, y and z from it in Å. band is at the one k-point, and gives each image's distance of the guest from its start in Å, and its energy in eV. Of the other bands, an unfinished one was usually stopped as too high, so its top is no saddle, and one to no well ends under 0.05 eV below its top. band's_warnings are the program's own codes. estimated_change_at_a_relaxed_volume_eV comes from the pressures and the bulk modulus, and isn't included in any value.", "lab_check": "This missed its check. It rests on three loose measurements of Cu's activation energy, with a mark of 25% on average. The last probably includes the energy of solution, and our mean top over the element is 58% under it. We found no value that we could use for amorphous Ta–N, Ta–Si–N, Ti–Si–N, W–N or a carbide. In 32 scored cases in metallic glasses the same barrier was on average 53% off, and too low in all. So these single hops' barriers and rates shouldn't be taken for those of long-range diffusion. No solution energy was checked.", "known_errors": "Sites differ, so in nitrides and carbides a case's mean solution energy has a standard error of about 0.24 eV (34% of its typical size), and its mean barrier one of 0.23 eV (18%). In other hosts those are 0.16 eV (26%) and 0.18 eV (16%). A missed path leaves a barrier too high, and a missed site leaves a solution energy too high and usually its barrier too low. A settling of the glass that no run exposed counts as binding, and leaves a solution energy too low. The later rounds of the search lowered the first round's top by over 0.1 eV in 161 of 791 voids. In 5% of hops the motion across the top is chiefly the host's, so the barrier of the guest's own step may differ. In 15 cases, a search twice as hard from another seed moved 90 solution energies by a mean of 0.24 eV (31% of their mean size): 22 down and 14 up by over 0.1 eV, and at worst by 2.0. It moved 88 barriers by a mean of 0.29 eV (22% of their mean size): 22 down and 24 up by over 0.1 eV, and at worst by 2.5. It moved those 15 cases' mean barriers by a mean of 0.16 eV (12% of their mean size). Going from the one k-point to the mesh moved 1309 barriers of voids and vacancies by a mean of 0.05 eV (5% of their mean size), and a 3×3×3 mesh then moved 16 voids' barriers by a mean of 0.02 eV (1% of their mean size). VASP's r²SCAN, on the same structures, differed from 23 barriers by a mean of 0.005 eV (0.5% of their mean size). The test of a top's order left 13 voids' barriers unchanged, 12 of them in metallic glasses. Three more, in trial cells of nitrides, gave no comparison, as the repeat found a lower start. No larger cell was tried.", "the_host": {"cells": "3 periodic cells with no surface, chosen from four or five for a low energy and no strong Bragg peak, though so small a cell can be partly ordered or demixed. Learned potentials quenched them from the melt (NEP89, under 1 GPa, at about 100 and 500 K/ps). The learned PET-MAD-S 1.6 annealed each briefly and kept whichever of 450 or more local disturbances, swaps of unlike atoms among them, lowered it, and r²SCAN relaxed it to about zero stress. Such a glass can still settle further, and a deposited film can be more porous, less pure or crystalline.", "atoms_in_a_cell": {"B": 80, "Ti": 40}, "in_r²SCAN_without_spin": {"density_g_cm3": 4.17, "one_cell's_rough_bulk_modulus_GPa": 210, "states_at_the_Fermi_level_per_eV_and_atom": 0.28, "mean_Bader_charges_e": {"B": -0.72, "Ti": 1.43}}}, "over_the_voids": {"solution_energy_eV": {"count": 6, "mean": {"r²SCAN": -1.57, "PBEsol": -1.78, "RPBE": -1.43}, "r²SCAN's_standard_error": 0.78, "methods'_agreement_beyond_0.05_eV": {"on_each_member's_sign": {"agree": 6, "disagree": 0}, "on_each_pair's_order": {"agree": 12, "disagree": 2, "too_close_to_tell": 1}}}, "barrier_eV": {"count": 6, "mean": {"r²SCAN": 2.77, "PBEsol": 2.75, "RPBE": 2.6}, "r²SCAN's_range": [0.8, 6.87], "r²SCAN's_standard_error": 0.91, "methods'_agreement_beyond_0.05_eV": {"on_each_member's_sign": {"agree": 6, "disagree": 0}, "on_each_pair's_order": {"agree": 15, "disagree": 0}}}, "top_over_the_element_eV": {"count": 6, "mean": {"r²SCAN": 1.2, "PBEsol": 0.97, "RPBE": 1.16}, "r²SCAN's_range": [-0.4], "r²SCAN's_standard_error": 0.49, "methods'_agreement_beyond_0.05_eV": {"on_each_member's_sign": {"agree": 5, "disagree": 1}, "on_each_pair's_order": {"agree": 15, "disagree": 0}}}}, "voids": [{"cell": 1, "doubts": ["Some of these results are doubtful; see the notes after them."], "solution_energy_eV": {"PBEsol": -5.24, "RPBE": -4.65}, "barrier_eV": {"r²SCAN": 6.87, "PBEsol": 6.69, "RPBE": 6.42}, "top_over_the_element_eV": {"PBEsol": 1.45, "RPBE": 1.77}, "end_over_start_eV": {"r²SCAN": 6.19, "PBEsol": 5.92, "RPBE": 5.85}, "log10_of_the_hop's_rate_per_s": {"100 °C": {"r²SCAN": -79.9, "PBEsol": -77.5, "RPBE": -73.8, "spread": 6.1}, "400 °C": {"r²SCAN": -38.3, "PBEsol": -36.9, "RPBE": -34.9, "spread": 3.4}}, "host_settled_by_eV": {"r²SCAN": 0.66}, "in_r²SCAN": {"start's_distance_from_the_void_Å": 0.9, "at_the_start": {"neighbours": {"B": {"count": 10, "shortest_Å": 2.35, "mean_Å": 2.42}, "Ti": {"count": 9, "shortest_Å": 2.93, "mean_Å": 3.16}}, "charge_e": 1.5, "volume_Å³": 9.3, "moment_μB": 0.0, "atoms_near": "B 2.33 -0.15 0.22; B -1.14 2.07 -0.01; B -1.68 -0.72 1.52; B 1.88 1.47 0.04; B -0.55 -2.15 -0.92; B -1.37 1.23 -1.55; B 0.44 -1.14 -2.08; B -1.95 -1.50 -0.08; B 0.02 0.51 -2.43; B 1.89 0.67 1.69; B -1.61 1.77 1.63; Ti 1.70 -2.32 -0.60; Ti 0.06 -0.12 2.94; Ti 0.52 2.61 -1.36; Ti -3.04 0.57 0.02; Ti 2.34 0.28 -2.00; Ti -0.65 -2.83 1.52; Ti -1.94 -1.00 -2.49; Ti 0.61 2.82 1.77; Ti 2.49 -1.53 1.84"}, "host_atoms_displaced_over_1_Å_at_the_start": {"B": 4}, "rise_in_the_cell's_pressure_on_insertion_GPa": 0.32, "estimated_change_at_a_relaxed_volume_eV": {"solution_energy": -0.02, "barrier": -0.11}, "at_the_top": {"neighbours": {"B": {"count": 9, "shortest_Å": 2.1, "mean_Å": 2.35}, "Ti": {"count": 5, "shortest_Å": 2.59, "mean_Å": 3.02}}, "charge_e": 1.37, "volume_Å³": 9.0, "moment_μB": 0.0, "atoms_near": "B 1.58 0.71 -1.18; B -0.35 2.11 0.23; B -0.67 -1.35 1.56; B 1.82 -0.96 -0.72; B 0.80 -2.04 0.61; B -1.70 1.54 -0.72; B 0.46 1.71 1.74; Ti -0.92 -1.77 -1.65; Ti -1.84 0.87 1.60; B -2.17 -1.34 0.70; B -1.78 0.45 -2.04; Ti -0.02 1.88 -2.38; B 2.08 1.13 2.00; B -0.52 -0.53 3.02; Ti 1.82 2.71 0.17"}, "moving_most_across_the_top": "the guest", "at_the_end": {"neighbours": {"B": {"count": 8, "shortest_Å": 2.2, "mean_Å": 2.28}, "Ti": {"count": 8, "shortest_Å": 2.15, "mean_Å": 3.07}}, "charge_e": 1.22, "volume_Å³": 9.0, "moment_μB": 0.0}, "jump_Å": 2.67, "neighbours_left_behind": 12, "other_atoms_that_moved_over_1_Å": ["B 1.8", "Ti 1.5", "B 1.3", "B 1.1", "B 1.1"], "band": [[0.0, 0.0], [0.2, 1.52], [0.4, 1.64], [0.4, 2.07], [0.4, 1.89], [0.4, 1.45], [0.4, 0.9], [0.5, 1.53], [0.9, 4.82], [1.9, 7.1], [2.7, 6.3]], "other_bands'_tops_eV": ["9.29 (unfinished)", "9.41 (unfinished)"], "moved_with_spin": false, "rise_in_the_cell's_pressure_from_start_to_top_GPa": 1.49}, "notes_on_the_results": {"doubts": ["The host settled by 0.7 eV around this guest, so its cell is no longer quite the one that other guests met."]}}, {"cell": 1, "took_the_site_of_a_host_atom": "B", "doubts": ["Some of these results are doubtful; see the notes after them."], "solution_energy_eV": {"r²SCAN": -1.78, "PBEsol": -2.08, "RPBE": -1.67}, "barrier_eV": {"r²SCAN": 2.86, "PBEsol": 2.96, "RPBE": 2.68}, "top_over_the_element_eV": {"r²SCAN": 1.09, "RPBE": 1.01}, "end_over_start_eV": {"r²SCAN": 2.7, "PBEsol": 2.82, "RPBE": 2.57}, "log10_of_the_hop's_rate_per_s": {"100 °C": {"r²SCAN": -25.8, "PBEsol": -27.1, "RPBE": -23.3, "spread": 3.8}, "400 °C": {"r²SCAN": -8.3, "PBEsol": -9.0, "RPBE": -6.9, "spread": 2.1}}, "host_settled_by_eV": {"r²SCAN": 3.33}, "in_r²SCAN": {"start's_distance_from_the_void_Å": 1.5, "at_the_start": {"neighbours": {"B": {"count": 8, "shortest_Å": 2.12, "mean_Å": 2.34}, "Ti": {"count": 7, "shortest_Å": 2.62, "mean_Å": 3.0}}, "charge_e": 1.31, "volume_Å³": 9.5, "moment_μB": 0.0, "atoms_near": "B 0.97 -1.50 -1.13; B -1.27 1.10 1.38; B -2.21 -0.04 0.44; B 0.44 0.55 2.22; B 2.06 -0.16 -1.21; B -1.68 -1.77 0.19; B -0.09 -2.47 -0.16; B -0.42 2.47 0.37; Ti 0.87 2.02 -1.43; Ti -0.93 -1.25 2.25; B 1.43 -0.88 2.36; Ti 2.64 0.72 0.98; B 1.23 2.67 0.75; Ti -2.22 1.87 -1.00; Ti 0.45 -0.43 -3.11; B -0.76 1.30 -2.82; Ti 2.18 -2.29 0.69; Ti -2.76 -0.92 -1.50; B 1.09 2.07 2.37; B -1.38 -2.75 -1.34; B 2.49 -1.84 -1.63; B 3.05 1.36 -1.19; B -1.81 2.76 1.35"}, "host_atoms_displaced_over_1_Å_at_the_start": {"B": 11, "Ti": 2}, "rise_in_the_cell's_pressure_on_insertion_GPa": 1.41, "estimated_change_at_a_relaxed_volume_eV": {"solution_energy": -0.03, "barrier": -0.13}, "at_the_top": {"neighbours": {"B": {"count": 8, "shortest_Å": 2.12, "mean_Å": 2.34}, "Ti": {"count": 7, "shortest_Å": 2.66, "mean_Å": 3.04}}, "charge_e": 1.33, "volume_Å³": 9.6, "moment_μB": 0.0, "atoms_near": "B -0.94 -1.59 1.04; B 2.08 0.75 -0.36; B 0.85 1.37 -1.61; B -1.24 -1.85 -0.59; B 1.89 0.10 1.31; B -1.22 1.85 0.65; B 1.51 -1.53 1.37; B -2.13 1.33 -0.66; Ti -1.41 -0.09 -2.26; Ti 0.83 2.22 1.27; Ti 0.22 -0.53 2.81; Ti -2.77 -0.49 1.16; Ti 1.82 -0.26 -2.43; Ti -0.51 2.97 -1.54; B -2.92 1.78 0.81; B -3.02 -1.47 -1.14; B 0.14 1.08 -3.37; Ti 0.25 -3.39 1.15"}, "moving_most_across_the_top": "B, 2.3 Å from the guest", "at_the_end": {"neighbours": {"B": {"count": 8, "shortest_Å": 2.12, "mean_Å": 2.38}, "Ti": {"count": 6, "shortest_Å": 2.59, "mean_Å": 2.92}}, "charge_e": 1.27, "volume_Å³": 10.0, "moment_μB": 0.0}, "jump_Å": 2.59, "neighbours_left_behind": 9, "other_atoms_that_moved_over_1_Å": ["B 1.6", "B 1.6", "B 1.3", "B 1.1"], "band": [[0.0, 0.0], [0.1, 0.33], [0.3, 0.53], [1.0, 0.81], [1.2, 1.62], [1.4, 1.72], [1.8, 2.25], [1.9, 2.49], [2.1, 2.65], [2.4, 2.86], [2.6, 2.68]], "other_bands'_tops_eV": ["2.35 (to no well)", "4.62 (unfinished)", "5.97 (unfinished)", "7.21 (unfinished)"], "moved_with_spin": false, "rise_in_the_cell's_pressure_from_start_to_top_GPa": 1.76}, "notes_on_the_results": {"doubts": ["The host settled by 3.3 eV around this guest, so its cell is no longer quite the one that other guests met."]}}, {"cell": 2, "solution_energy_eV": {"r²SCAN": -1.2, "PBEsol": -1.5, "RPBE": -1.1}, "barrier_eV": {"r²SCAN": 0.8, "PBEsol": 0.76, "RPBE": 0.73}, "top_over_the_element_eV": {"r²SCAN": -0.4, "PBEsol": -0.75, "RPBE": -0.37}, "end_over_start_eV": {"r²SCAN": 0.21, "PBEsol": 0.08, "RPBE": 0.18}, "log10_of_the_hop's_rate_per_s": {"100 °C": {"r²SCAN": 2.1, "PBEsol": 2.7, "RPBE": 3.0, "spread": 0.9}, "400 °C": {"r²SCAN": 7.2, "PBEsol": 7.5, "RPBE": 7.7, "spread": 0.5}}, "in_r²SCAN": {"start's_distance_from_the_void_Å": 1.3, "at_the_start": {"neighbours": {"B": {"count": 11, "shortest_Å": 2.21, "mean_Å": 2.41}, "Ti": {"count": 6, "shortest_Å": 2.51, "mean_Å": 3.0}}, "charge_e": 1.26, "volume_Å³": 10.3, "moment_μB": 0.0, "cell's_moment_μB": 0.4, "atoms_near": "B 0.16 -1.57 -1.55; B -2.07 0.25 -0.86; B 0.59 -2.21 -0.05; B 1.35 1.17 -1.47; B -1.47 1.79 -0.34; B 0.17 2.20 -0.77; B 0.57 -0.12 -2.31; B -1.13 -0.62 -2.02; Ti 1.70 1.62 0.87; B 1.90 -1.41 0.90; B -0.44 2.49 0.82; Ti -1.79 -2.08 -0.31; B 1.75 -0.40 2.21; Ti -2.46 0.42 1.50; Ti 2.50 -1.07 -1.31; B -0.14 2.01 2.41; Ti -1.01 1.57 -2.65; B 1.04 0.86 3.00; Ti 0.25 -2.54 2.45"}, "host_atoms_displaced_over_1_Å_at_the_start": {}, "rise_in_the_cell's_pressure_on_insertion_GPa": 1.79, "estimated_change_at_a_relaxed_volume_eV": {"solution_energy": -0.05, "barrier": 0.03}, "at_the_top": {"neighbours": {"B": {"count": 10, "shortest_Å": 2.31, "mean_Å": 2.57}, "Ti": {"count": 5, "shortest_Å": 2.53, "mean_Å": 2.88}}, "charge_e": 1.19, "volume_Å³": 11.0, "moment_μB": 0.5, "cell's_moment_μB": 0.7, "moment's_size_in_each_method_μB": {"r²SCAN": 0.5, "PBEsol": 0.0, "RPBE": 0.3}}, "moving_most_across_the_top": "the guest", "at_the_end": {"neighbours": {"B": {"count": 8, "shortest_Å": 2.17, "mean_Å": 2.39}, "Ti": {"count": 7, "shortest_Å": 2.37, "mean_Å": 3.03}}, "charge_e": 1.24, "volume_Å³": 10.0, "moment_μB": 0.3, "cell's_moment_μB": 0.6, "moment's_size_in_each_method_μB": {"r²SCAN": 0.3, "PBEsol": 0.0, "RPBE": 0.0}}, "jump_Å": 2.04, "neighbours_left_behind": 9, "other_atoms_that_moved_over_1_Å": ["B 1.4", "B 1.0"], "band": [[0.0, 0.0], [0.2, 0.2], [0.7, 0.45], [0.9, 0.55], [1.4], [1.9, 0.53], [1.9, 0.68], [1.9, 0.75], [2.0, 0.75], [2.0, 0.36], [2.0, 0.23]], "other_bands'_tops_eV": ["0.99", "3.97 (unfinished)", "4.98 (unfinished)", "5.37 (unfinished)"], "moved_with_spin": false, "rise_in_the_cell's_pressure_from_start_to_top_GPa": -0.54}}, {"cell": 2, "doubts": ["Some of these results are doubtful; see the notes after them."], "solution_energy_eV": {"r²SCAN": -1.1, "PBEsol": -1.5, "RPBE": -0.99}, "barrier_eV": {"r²SCAN": 1.11, "PBEsol": 1.35, "RPBE": 1.08}, "top_over_the_element_eV": {"r²SCAN": 0.01, "PBEsol": -0.15, "RPBE": 0.09}, "end_over_start_eV": {"r²SCAN": -1.61, "PBEsol": -1.51, "RPBE": -1.51}, "log10_of_the_hop's_rate_per_s": {"100 °C": {"r²SCAN": -2.1, "PBEsol": -5.4, "RPBE": -1.7, "spread": 3.7}, "400 °C": {"r²SCAN": 4.8, "PBEsol": 3.0, "RPBE": 5.0, "spread": 2.0}}, "host_settled_by_eV": {"r²SCAN": 0.52}, "in_r²SCAN": {"start's_distance_from_the_void_Å": 0.9, "at_the_start": {"neighbours": {"B": {"count": 10, "shortest_Å": 2.2, "mean_Å": 2.39}, "Ti": {"count": 6, "shortest_Å": 2.48, "mean_Å": 3.08}}, "charge_e": 1.34, "volume_Å³": 9.2, "moment_μB": 0.0, "atoms_near": "B -0.71 1.36 -1.58; B -0.81 2.05 -0.02; B 2.17 -0.14 0.35; B 0.61 0.31 -2.13; B 1.92 0.86 -1.01; B -1.20 -1.94 0.85; Ti 1.11 -2.11 0.68; B -0.50 1.89 1.60; B 0.41 -1.70 -1.84; B 1.44 -0.14 2.12; B -0.83 -2.33 -0.84; Ti -2.56 0.37 1.05; Ti 1.81 2.17 1.07; B -2.55 -1.67 -0.45; Ti -2.06 -0.29 -2.47; B 0.51 1.29 3.00; Ti 2.64 -1.46 -1.68; B 0.87 -1.82 2.85; Ti 0.84 3.07 -1.46"}, "host_atoms_displaced_over_1_Å_at_the_start": {"B": 2}, "rise_in_the_cell's_pressure_on_insertion_GPa": 1.03, "estimated_change_at_a_relaxed_volume_eV": {"solution_energy": 0.02, "barrier": -0.01}, "at_the_top": {"neighbours": {"B": {"count": 9, "shortest_Å": 2.09, "mean_Å": 2.39}, "Ti": {"count": 3, "shortest_Å": 2.41, "mean_Å": 2.63}}, "charge_e": 1.26, "volume_Å³": 9.5, "moment_μB": 0.0, "atoms_near": "B -0.73 1.63 1.09; B 1.91 -0.36 -0.85; B -1.15 -1.51 1.07; B -1.09 1.86 -0.65; Ti 0.61 -2.29 -0.43; B 1.23 0.72 -1.97; B -1.33 0.33 2.04; B -0.71 1.00 -2.14; Ti 1.36 2.20 0.27; B 0.31 -2.03 1.86; B 2.69 0.02 0.65; Ti -2.86 0.22 0.04; B -1.75 -2.34 -0.26; B 0.16 -0.23 -3.00; B 2.91 -1.59 -0.34; B 0.76 -1.06 3.25; B -0.08 2.97 1.87; B -0.02 -2.05 -2.89; B -1.29 -2.69 -1.96"}, "moving_most_across_the_top": "the guest", "at_the_end": {"neighbours": {"B": {"count": 11, "shortest_Å": 2.23, "mean_Å": 2.51}, "Ti": {"count": 6, "shortest_Å": 2.61, "mean_Å": 2.95}}, "charge_e": 1.37, "volume_Å³": 9.5, "moment_μB": 0.0}, "jump_Å": 2.47, "neighbours_left_behind": 9, "other_atoms_that_moved_over_1_Å": ["B 2.4", "B 1.8"], "band": [[0.0, 0.0], [0.1, 0.23], [0.3, 1.04], [0.2, 0.64], [0.1, 0.04], [0.1, -0.01], [0.4, 0.37], [1.1, 1.11], [1.9, 0.06], [2.5, -1.48], [2.5, -1.67]], "band's_warnings": ["neb_end_point"], "other_bands'_tops_eV": ["1.35", "1.27 (to no well)", "1.27 (unfinished)", "3.74 (unfinished)"], "moved_with_spin": false, "rise_in_the_cell's_pressure_from_start_to_top_GPa": 0.89}, "notes_on_the_results": {"doubts": ["The host settled by 0.5 eV around this guest, so its cell is no longer quite the one that other guests met."]}}, {"cell": 3, "took_the_site_of_a_host_atom": "Ti", "barrier_eV": {"PBEsol": 1.63, "RPBE": 1.64}, "end_over_start_eV": {"PBEsol": 0.18, "RPBE": 0.22}, "log10_of_the_hop's_rate_per_s": {"100 °C": {"r²SCAN": -10.4, "PBEsol": -9.1, "RPBE": -9.3, "spread": 1.3}, "400 °C": {"r²SCAN": 0.2, "PBEsol": 1.0, "RPBE": 0.8, "spread": 0.8}}, "in_r²SCAN": {"start's_distance_from_the_void_Å": 1.5, "at_the_start": {"neighbours": {"B": {"count": 7, "shortest_Å": 2.18, "mean_Å": 2.39}, "Ti": {"count": 7, "shortest_Å": 2.21, "mean_Å": 2.92}}, "charge_e": 1.11, "volume_Å³": 10.1, "moment_μB": 0.3, "cell's_moment_μB": 0.5, "moment's_size_in_each_method_μB": {"r²SCAN": 0.3, "PBEsol": 0.0, "RPBE": 0.2}}, "host_atoms_displaced_over_1_Å_at_the_start": {"Ti": 1}, "rise_in_the_cell's_pressure_on_insertion_GPa": 3.37, "estimated_change_at_a_relaxed_volume_eV": {"solution_energy": -0.19, "barrier": -0.01}, "at_the_top": {"neighbours": {"B": {"count": 7, "shortest_Å": 2.01, "mean_Å": 2.34}, "Ti": {"count": 7, "shortest_Å": 2.22, "mean_Å": 2.96}}, "charge_e": 1.14, "volume_Å³": 9.5, "moment_μB": 0.0}, "moving_most_across_the_top": "the guest", "at_the_end": {"neighbours": {"B": {"count": 7, "shortest_Å": 2.16, "mean_Å": 2.34}, "Ti": {"count": 8, "shortest_Å": 2.37, "mean_Å": 2.98}}, "charge_e": 1.15, "volume_Å³": 9.9, "moment_μB": 0.0}, "jump_Å": 2.65, "neighbours_left_behind": 7, "other_atoms_that_moved_over_1_Å": ["Ti 1.6", "Ti 1.4"], "band": [[0.0, 0.0], [0.6, 0.26], [1.0, 1.07], [1.5, 0.91], [1.4, 1.23], [1.7, 1.78], [2.5, 1.08], [2.6, 0.69], [2.6, 0.19]], "other_bands'_tops_eV": ["2.08", "2.07 (unfinished)", "2.08 (unfinished)", "2.48 (unfinished)"], "moved_with_spin": false, "rise_in_the_cell's_pressure_from_start_to_top_GPa": 0.11}}, {"cell": 3, "took_the_site_of_a_host_atom": "B", "solution_energy_eV": {"r²SCAN": -1.29, "PBEsol": -1.26, "RPBE": -1.15}, "barrier_eV": {"r²SCAN": 3.25, "PBEsol": 3.1, "RPBE": 3.03}, "top_over_the_element_eV": {"r²SCAN": 1.96, "PBEsol": 1.84, "RPBE": 1.88}, "end_over_start_eV": {"r²SCAN": 2.88, "PBEsol": 2.71, "RPBE": 2.69}, "log10_of_the_hop's_rate_per_s": {"100 °C": {"r²SCAN": -31.1, "PBEsol": -29.0, "RPBE": -28.0, "spread": 3.1}, "400 °C": {"r²SCAN": -11.2, "PBEsol": -10.1, "RPBE": -9.5, "spread": 1.7}}, "in_r²SCAN": {"start's_distance_from_the_void_Å": 0.7, "at_the_start": {"neighbours": {"B": {"count": 11, "shortest_Å": 2.17, "mean_Å": 2.38}, "Ti": {"count": 7, "shortest_Å": 2.8, "mean_Å": 3.01}}, "charge_e": 1.42, "volume_Å³": 8.6, "moment_μB": 0.0, "atoms_near": "B -1.05 1.89 0.08; B -0.27 -1.84 1.17; B 2.04 0.63 0.61; B -0.03 1.84 -1.31; B -0.09 0.34 -2.25; B 0.94 -2.16 0.04; B -1.28 -0.83 -1.87; B 2.20 -1.07 -0.29; B 1.12 0.79 2.08; B -0.31 1.80 1.96; B -2.49 1.03 0.25; Ti -2.47 -1.33 0.07; Ti 0.73 -1.80 -2.18; Ti 2.16 0.94 -1.76; Ti 0.93 2.77 0.58; Ti 1.78 -1.41 2.05; Ti -0.69 -0.12 3.05; Ti -2.22 1.20 -2.02; B -1.67 -2.20 1.97; B 3.51 -0.16 0.41"}, "host_atoms_displaced_over_1_Å_at_the_start": {"B": 1}, "rise_in_the_cell's_pressure_on_insertion_GPa": 3.08, "estimated_change_at_a_relaxed_volume_eV": {"solution_energy": -0.16, "barrier": -0.03}, "at_the_top": {"neighbours": {"B": {"count": 11, "shortest_Å": 2.08, "mean_Å": 2.47}, "Ti": {"count": 5, "shortest_Å": 2.83, "mean_Å": 3.03}}, "charge_e": 1.45, "volume_Å³": 9.3, "moment_μB": 0.0}, "moving_most_across_the_top": "the guest", "at_the_end": {"neighbours": {"B": {"count": 10, "shortest_Å": 2.08, "mean_Å": 2.39}, "Ti": {"count": 6, "shortest_Å": 2.66, "mean_Å": 3.09}}, "charge_e": 1.36, "volume_Å³": 9.1, "moment_μB": 0.0}, "jump_Å": 2.11, "neighbours_left_behind": 10, "other_atoms_that_moved_over_1_Å": ["Ti 2.2", "B 1.9", "Ti 1.5", "B 1.3"], "band": [[0.0, 0.0], [0.0, 0.14], [0.1, 0.49], [0.0, 0.7], [0.0, 0.61], [0.0, 1.01], [0.0, 1.17], [0.2, 1.48], [0.6, 2.14], [1.5, 3.06], [2.1, 2.73]], "other_bands'_tops_eV": ["4.23", "4.71", "6.15 (unfinished)"], "moved_with_spin": false, "rise_in_the_cell's_pressure_from_start_to_top_GPa": 0.24}}], "run_times": ["a search for paths on the learned potential PET-MAD-S 1.6 (121 atoms): 5,518 s on 16 vCPUs (AMD EPYC).", "r²SCAN relaxations and elastic bands in our DFT code, for a guest in a void, 18 runs (121 atoms): 23 to 60 s each on one H100.", "searches for saddles and their ends with a learned potential, and not DFT, 9 runs (121 atoms): 33 to 169 s each on one shared H100.", "searches for lower electronic states, and single points in r²SCAN, PBEsol and RPBE, in our DFT code, 10 runs (120 to 121 atoms): 22 to 91 s each on one H100.", "a search for paths on the learned potential PET-MAD-S 1.6, 2 runs (121 atoms): 3,092 to 3,497 s each on 4 vCPUs (AMD EPYC).", "r²SCAN relaxation of an element's crystal in our DFT code (2 atoms): 12 s on 8 vCPUs (AMD EPYC).", "PBEsol relaxation of an element's crystal in our DFT code (2 atoms): 8 s on 8 vCPUs (AMD EPYC).", "RPBE relaxation of an element's crystal in our DFT code (2 atoms): 8 s on 8 vCPUs (AMD EPYC).", "searches for lower electronic states, and single points in r²SCAN, PBEsol and RPBE, in our DFT code, 2 runs (120 atoms): 23 to 28 s each on one H200."]}